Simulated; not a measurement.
{"formula": "CdZnS2", "space_group": "Pna2_1", "property": "elastic stiffness", "method": {"name": "r²SCAN, from the stresses under strains of about 1% with the atoms relaxed, at 0 K", "program": "dft", "known_error": "In our tests of r²SCAN on semiconductors and insulators without moments, the bulk modulus was typically 6% from the measured one (167 crystals), and the shear modulus 4%, mostly too high (57)."}, "notes": ["The constants are the independent ones, in Voigt's notation, with x along a and y in the plane of a and b.", "The first three moduli are a polycrystal's, as Hill's means of Reuss's and Voigt's bounds, and they give the sound speeds and the Debye temperature. The hydrostatic bulk modulus is a single crystal's, in the limit of zero pressure. The minimum conductivity is Cahill's estimate of what vibrations alone would carry in the same solid fully disordered, at high temperature, and isn't the crystal's.", "An elastically stable crystal can still have unstable vibrations.", "The remaining notes are on the crystal's structure and ground state.", "The gap in r²SCAN is typically 20 to 30% too narrow, by our tests."], "values": {"bulk_modulus_GPa": 68.7, "shear_modulus_GPa": 24.4, "young_modulus_GPa": 65.5, "poisson_ratio": 0.34, "elastically_stable": true, "elastic_constants_GPa": {"C11": 101, "C12": 55.9, "C13": 44.8, "C22": 103, "C23": 47.3, "C33": 119, "C44": 21.6, "C55": 20.4, "C66": 24.2}, "density_g_per_cm3": 4.51, "hydrostatic_bulk_modulus_GPa": 68.7, "bulk_modulus_bounds_GPa": [68.7, 68.7], "shear_modulus_bounds_GPa": [24.0, 24.9], "universal_anisotropy_index": 0.19, "bulk_over_shear_modulus": 2.81, "young_moduli_along_x_y_z_GPa": [66.9, 67.0, 91.6], "linear_compressibilities_along_x_y_z_per_TPa": [5.24, 4.77, 4.55], "longitudinal_sound_speed_km_per_s": 4.74, "transverse_sound_speed_km_per_s": 2.33, "mean_sound_speed_km_per_s": 2.61, "debye_temperature_K": 277, "minimum_lattice_thermal_conductivity_W_per_m_K": 0.66}, "structure": {"cell": {"a": 6.866, "b": 7.988, "c": 6.5}, "sites": [["Cd", "4a", 0.0876, 0.1235, 0], ["Zn", "4a", 0.0781, 0.6261, -0.0003], ["S", "4a", 0.0678, 0.6115, 0.6402], ["S", "4a", 0.097, 0.1386, 0.6083]], "relaxed_in": "r²SCAN", "starting_structure": "a calculated one from the Alexandria database"}, "ground_state": {"method": "r²SCAN", "program": "dft", "energy_above_hull_meV_per_atom": 6, "magnetic_order": "none"}, "run_times": {"this_property": ["r²SCAN relaxation in a fixed cell for the elastic constants, 7 runs (16 atoms, 54 k-points): from 14 s (2 steps) to 28 s (4 steps) on 16 vCPUs (AMD EPYC), summing to 2.5 min."]}}